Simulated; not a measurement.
{"formula": "CePtSn", "space_group": "Pnma", "property": "optical response and colour of a metal", "method": {"name": "r²SCAN", "program": "dft", "known_error": "In our tests on 21 metals, its reflectance near 633 nm missed the measured one by 4 percentage points in the median, but by 19 to 28 in copper, TiN and AuAl₂, and in an earlier test by 38 in VN."}, "notes": ["The spectrum is that of independent particles, without local fields or spin–orbit coupling. The free electrons' damping isn't calculated, but taken as 0.1 eV. The transitions between bands are smeared by 0.1 eV, and their lifetimes, which would smooth peaks and dips, are left out.", "A reflectance is a flat surface's at normal incidence, and the colour is that of its mirror reflection in daylight. They and ε are means over polarisations. The film is free-standing and has that mean ε, and the sunlight is AM1.5G. The sphere is far smaller than the wavelength, and a value for a range is a mean over photon energy.", "These are the figures of the magnetic order that is given, and can change much with that order. The plasma energy and colour can be far off if the moments are false. Correlation, which makes the electrons of a narrow f band heavier, is left out, so the real plasma energies are probably lower. r²SCAN misplaces the f levels of Ce, so the transitions from or to them are unreliable.", "The lowest plasmon is taken as the first energy at which ε₁ rises through zero with an ε₂ under 2, or under 5 if that zero is sharp. The strongest peak of energy loss can lie far higher. Over 8 eV ε₁ often grazes zero, so the plasmon can be many eV wide, and another zero could have counted. Its energy hasn't been tested against measurement.", "The remaining notes are on the crystal's structure and ground state.", "r²SCAN leaves the 4f electron of trivalent Ce at the Fermi level, which can make an insulator a metal. A partly filled 4f shell has several states in r²SCAN, and a calculation can end in one that is up to 0.1 eV per atom above the lowest.", "r²SCAN can give a metal moments that are too large, or that the real one lacks, and can choose the wrong order."], "caution": "The crystal's structure or ground state is in some doubt; see the notes after the results.", "values": {"unscreened_plasma_energy_of_free_electrons_eV": 2.21, "least_unscreened_plasma_energy_over_polarisations_eV": 1.91, "polarisation_of_plasmon_and_onset": "along b", "lowest_plasmon_eV": 12.99, "interband_onset_eV": null, "reflectance_percent": {"450 nm": 42, "550 nm": 48, "633 nm": 48, "650 nm": 49}, "permittivity_at_633_nm": {"ε1": 3.2, "ε2": 17}, "interband_ε2": {"0.5 eV": 42, "0.75 eV": 25, "1 eV": 26, "1.25 eV": 24, "1.5 eV": 20, "2 eV": 17, "3 eV": 11, "5 eV": 11}, "colour_CIELAB": {"L*": 74, "a*": -1, "b*": 5, "C*": 5}, "sunlight_absorbed_by_an_opaque_piece_percent": 50, "daylight_through_a_10_nm_film_percent": 28, "width_of_hyperbolic_range_eV": 0.0, "absorption_of_a_small_sphere_in_water_um2_per_um3": {"400 to 700 nm": 16, "700 to 1350 nm": 5.8}, "mean_interband_ε2_from_800_to_2500_nm": 26}, "structure": {"cell": {"a": 7.489, "b": 4.658, "c": 8.039}, "sites": [["Ce", "4c", 0.0131, 0.25, 0.1977], ["Pt", "4c", 0.2861, 0.25, 0.9112], ["Sn", "4c", 0.1764, 0.25, 0.5842]], "relaxed_in": "r²SCAN", "starting_structure": "a measured one from the Crystallography Open Database"}, "ground_state": {"method": "r²SCAN", "program": "dft", "energy_above_hull_meV_per_atom": 0, "magnetic_order": "antiferromagnetic", "kind_of_order_is_decided_in_this_method": false}, "notes_on_the_results": {"notes": ["The DFT code found the electrons' ground state again for the spectrum, with its own PAW datasets, at the structure that an earlier build had relaxed. The spectrum's ε₁ includes, at each photon energy, the part from the empty bands above those that are summed, and from the atoms' cores where their datasets allow that.", "The free electrons' plasma energy is 2.21 eV (1.9 along a, 2.5 along b and 2.2 along c). The plasmon is given for light polarised along b, where the crystal conducts best. That polarisation's ε₁ first rises through zero at 0.79 eV, but with an ε₂ of 25 that is too damped to count as a plasmon. The lowest zero that is sharp, or has little loss, is the plasmon at 12.99 eV.", "For light polarised along b, the ε₂ of the transitions between bands is already over 1 at 0.3 eV, the lowest energy that is looked at, so no onset is given. A clear window, in which it stays under 1 just above the plasmon, is looked for only where the plasmon lies under 5 eV.", "The absorption of a small sphere of it in water has no strong, clear peak between 0.5 and 5 eV, but rises to 50 μm² per μm³ by 5 eV. The sphere's plasmon needs ε₁ near −3.5 and a small ε₂.", "From 2.26 eV to 2.48 eV, ε₁ is negative for one polarisation and positive for another, and that is the widest of several such stretches. But to count as hyperbolic it has to be larger in size than ε₂ in both, and no such range is 0.05 eV wide. Within that stretch it comes nearest at 2.40 eV, where ε is −0.24 + 13i along a, 1.9 + 13i along b and 3.2 + 17i along c.", "The remaining notes are on the crystal's structure and ground state.", "The crystal's relaxation began in space group Pna2_1 with 12 atoms in the primitive cell, and ended within 0.03 Å of the higher symmetry of space group Pnma.", "The magnetic order is undecided, since the lowest states are too close to rank with confidence."]}, "run_times": {"this_property": ["r²SCAN single point with independent-particle optics (24 atoms, 192 k-points, 294 empty bands, k·p interpolation between 96 of the k-points, spin-polarised): 7.5 min on 16 vCPUs (Intel Xeon)."]}}